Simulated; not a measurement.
{"formula": "Ga2SeS2", "space_group": "I4_1md", "property": "surface energy and band edges", "of": {"face": "(1 0 1)", "terminations": ["Se, with S at 0.63 Å beneath it as cut", "Ga, with 3 S at 1.49 Å beneath it as cut"]}, "method": {"name": "r²SCAN+rVV10 on a slab", "program": "dft"}, "notes": ["The cut breaks 2.3 Ga–S (2.28 Å) and 2.3 Ga–Se (2.35 Å) bonds per nm², for the two new faces together.", "The slab's two sides differ, so its energy and stress are their means, and any pair of numbers is in the order of the terminations.", "The slab is bare and stoichiometric. A learned potential (PET-OMat) chose its cut.", "The remaining notes are on the crystal's structure and ground state.", "The gap in r²SCAN+rVV10 is typically 20 to 30% too narrow, by our tests."], "caution": "Some of these results are doubtful; see the notes after them.", "structure": {"cell": {"a": 6.854, "c": 10.354}, "sites": [["Ga", "8b", 0, 0.2292, 0], ["Se", "4a", 0, 0, 0.6108], ["S", "8b", 0, 0.252, 0.2198]], "relaxed_in": "r²SCAN+rVV10", "starting_structure": "a calculated one from the Open Quantum Materials Database", "slab": {"atoms": 40, "thickness_A": 22.9, "surface_cell": {"a": 6.85, "b": 7.09, "gamma": 118.9}}}, "values": {"mean_surface_energy_J_per_m2": null, "ionisation_energy_eV": null, "electron_affinity_eV": null}, "ground_state": {"method": "r²SCAN+rVV10", "program": "dft", "energy_above_hull_meV_per_atom": 9, "magnetic_order": "none"}, "notes_on_the_results": {"notes": ["As cut, the slab has an electric field inside, from a polar cut or from charge that passes between its sides, and it wasn't relaxed. Another termination of this face needn't have one. Such a field tilts a slab's levels, and makes its energy depend on its thickness. So its figures are unreliable, and none is given as a value."], "on_the_method": {"known_error": "None applies, since it gives no value."}}, "run_times": {"this_property": ["The learned potential PET-OMat, first guess at the structure, which DFT may not use (10 atoms): 8 s on 4 vCPUs (AMD EPYC).", "The learned potential PET-OMat, screening and relaxations of candidate slabs, 5 runs (at most 128 atoms): from 1.7 min (1 face) to 6.3 min (12 faces) on 16 vCPUs, summing to 15 min.", "r²SCAN+rVV10 relaxation in a fixed cell, 2 runs (9 k-points, cell with vacuum): 28 s (30 atoms, 6 steps) and 55 s (50 atoms, 7 steps) on 16 vCPUs (AMD EPYC).", "r²SCAN+rVV10 single point, 23 runs: from 13 s (20 atoms, 36 k-points) to 11 min (120 atoms, 20 k-points, cell with vacuum) on 16 vCPUs, summing to 55 min.", "r²SCAN+rVV10 single point, 7 runs: from 12 s (10 atoms, 48 k-points) to 85 s (30 atoms, 4 k-points, cell with vacuum) on 4 vCPUs, summing to 4.0 min.", "r²SCAN+rVV10 single point with band energies (50 atoms, 9 k-points, bands at 20 k-points, cell with vacuum): 81 s on 16 vCPUs (Intel Xeon).", "r²SCAN+rVV10 single point with band energies, 2 runs (10 atoms, bands at 1 k-point): 19 s (3×3×3 k-mesh) and 24 s (75 k-points) on 4 vCPUs (Intel Xeon).", "HSE06 single point with band energies (10 atoms, 75 k-points, bands at 1 k-point): 20 s on 16 vCPUs (AMD EPYC).", "HSE06 single point (30 atoms, 4 k-points, cell with vacuum): 28 s on 16 vCPUs (AMD EPYC).", "Together these used 20 vCPU-hours.", "These runs were for 8 cuts of its faces together."]}}